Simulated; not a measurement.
{"material": "amorphous Si₁O₁.₂₂N₀.₅₂ on GaN", "family": "amorphous insulators on GaN and silicon carbide", "design": {"channel": "GaN", "host": "Si", "guest": null, "share": 0.1, "nitrogen": 0.3}, "what": "one periodic stack of amorphous Si₁O₁.₂₂N₀.₅₂ and GaN(0001), with two interfaces", "formula": "Ga120H18N146O62Si46", "method": "Quenched from the melt with the learned potential PET-MAD, and partly relaxed in r²SCAN with the channel's inner planes held. The barriers use this stack's line-up, HSE06 edges for the channel, and dielectric-dependent PBE0 edges for the vibrating glass. The channel is two mirrored halves, whose backs are capped with hydrogen and face each other across a gap.", "check_against_measurements": {"summary": "Barriers for holes were compared with 18 photoemission values from three groups, mostly of simple oxides on GaN. A change of insulator within one group's values was 0.63 eV off, against 1.03 eV for predicting no change, but among the metal oxides alone it was hardly better than predicting no change. Barriers for electrons failed the same check (1.6 eV off, no better than no change), and oxynitrides, the interface's own dipole and the other properties are unchecked.", "properties": {"barrier for holes": {"bar": "missed, with an error in a change of 0.63 eV, where 0.5 was allowed and predicting no change gives 1.03", "least_change_taken_as_resolved": "0.65 eV"}}, "failed": {"barrier for electrons": "an error in a change of 1.63 eV, against a bar of 0.50 and 1.60 for predicting no change"}}, "known_limit": "Against 12 measured cases on GaN and SiC, ten of this method's conduction edges were within about 0.8 eV, as often high as low. MgO's was about 3 eV too low, and that of an oxide of Al and Ti 1.5 eV too high. So a change in the barrier for electrons between insulators was no better than predicting none.", "caveats": ["By our own rule, a cell is partly crystallised if its cations' strongest Bragg peak is over half a perfect crystal's. Glassy ones have 0.15 to 0.4 of it, and some lie between.", "The hybrid's gaps of these glasses can miss those of real films by about 2 eV either way. Silica's is 9.9 eV against a measured 8.9 (Afanas'ev and Stesmans, 2000), and MgO's barriers on GaN are 2.3 eV for holes and 0.1 for electrons, against a measured 1.2 and 2.8 (Supardan and colleagues, 2019)."], "against_photoemission": "This very pair wasn't compared. In the check's SiO₂ on GaN, the barrier for holes is within 0.1 eV of the median of 2 series of measurements (whose values span 1.2 eV). Nitrogen moves the valence edge, and this design may miss by another amount.", "quench_ps": 13.8, "partly_crystallised": false, "strongest_bragg_peak_of_the_cations": 0.242, "barriers_ev": {"electrons": 2.998, "holes": 0.423}, "r2scan_gap_at_one_k_point_ev": 0.087, "largest_force_left_ev_angstrom": 0.049, "structure_from_learned_potential": {"lattice_angstrom": [[9.567, 5.524, 0.0], [-9.567, 5.524, 0.0], [0.0, 0.0, 48.134]], "sites_fractional": [["Ga", 0.0095, 0.5025, 0.5825], ["Ga", 0.1761, 0.8315, 0.5788], ["Ga", 0.9949, 0.9848, 0.5776], ["Ga", 0.1638, 0.3221, 0.583], ["Ga", 0.3544, 0.6585, 0.5853], ["Ga", 0.3342, 0.168, 0.5784], ["Ga", 0.4987, 0.5154, 0.5842], ["Ga", 0.6732, 0.8484, 0.5853], ["Ga", 0.5022, 0.998, 0.5803], ["Ga", 0.6712, 0.3395, 0.5782], ["Ga", 0.8418, 0.6814, 0.5808], ["Ga", 0.8341, 0.1707, 0.5893], ["N", 0.1831, 0.6667, 0.571], ["N", 0.3376, 0.0034, 0.5671], ["N", 0.163, 0.1571, 0.5682], ["N", 0.3239, 0.4856, 0.5676], ["N", 0.5045, 0.8332, 0.5692], ["N", 0.5037, 0.3435, 0.5719], ["N", 0.6731, 0.6763, 0.5703], ["N", 0.8414, 0.0062, 0.5689], ["N", 0.6701, 0.1711, 0.5708], ["N", 0.8385, 0.5079, 0.5706], ["N", 0.0125, 0.8296, 0.5654], ["N", 0.9994, 0.3297, 0.5711], ["Ga", 0.1699, 0.6658, 0.5293], ["Ga", 0.3336, 0.9999, 0.5272], ["Ga", 0.1655, 0.1664, 0.5278], ["Ga", 0.3314, 0.4984, 0.5284], ["Ga", 0.5004, 0.8317, 0.529], ["Ga", 0.5003, 0.3362, 0.5285], ["Ga", 0.6671, 0.6688, 0.5294], ["Ga", 0.8327, 0.0008, 0.5289], ["Ga", 0.6685, 0.166, 0.5289], ["Ga", 0.8356, 0.5025, 0.5285], ["Ga", 0.0014, 0.833, 0.5262], ["Ga", 0.9994, 0.331, 0.53], ["N", 0.0, 0.5, 0.5157], ["N", 0.1667, 0.8333, 0.5157], ["N", 0.0, 0.0, 0.5157], ["N", 0.1667, 0.3333, 0.5157], ["N", 0.3333, 0.6667, 0.5157], ["N", 0.3333, 0.1667, 0.5157], ["N", 0.5, 0.5, 0.5157], ["N", 0.6667, 0.8333, 0.5157], ["N", 0.5, 0.0, 0.5157], ["N", 0.6667, 0.3333, 0.5157], ["N", 0.8333, 0.6667, 0.5157], ["N", 0.8333, 0.1667, 0.5157], ["Ga", 0.0, 0.5, 0.475], ["Ga", 0.1667, 0.8333, 0.475], ["Ga", 0.0, 0.0, 0.475], ["Ga", 0.1667, 0.3333, 0.475], ["Ga", 0.3333, 0.6667, 0.475], ["Ga", 0.3333, 0.1667, 0.475], ["Ga", 0.5, 0.5, 0.475], ["Ga", 0.6667, 0.8333, 0.475], ["Ga", 0.5, 0.0, 0.475], ["Ga", 0.6667, 0.3333, 0.475], ["Ga", 0.8333, 0.6667, 0.475], ["Ga", 0.8333, 0.1667, 0.475], ["N", 0.1667, 0.6667, 0.4617], ["N", 0.3333, 1.0, 0.4617], ["N", 0.1667, 0.1667, 0.4617], ["N", 0.3333, 0.5, 0.4617], ["N", 0.5, 0.8333, 0.4617], ["N", 0.5, 0.3333, 0.4617], ["N", 0.6667, 0.6667, 0.4617], ["N", 0.8333, 1.0, 0.4617], ["N", 0.6667, 0.1667, 0.4617], ["N", 0.8333, 0.5, 0.4617], ["N", 0.0, 0.8333, 0.4617], ["N", 1.0, 0.3333, 0.4617], ["Ga", 0.1667, 0.6667, 0.421], ["Ga", 0.3333, 1.0, 0.421], ["Ga", 0.1667, 0.1667, 0.421], ["Ga", 0.3333, 0.5, 0.421], ["Ga", 0.5, 0.8333, 0.421], ["Ga", 0.5, 0.3333, 0.421], ["Ga", 0.6667, 0.6667, 0.421], ["Ga", 0.8333, 1.0, 0.421], ["Ga", 0.6667, 0.1667, 0.421], ["Ga", 0.8333, 0.5, 0.421], ["Ga", 0.0, 0.8333, 0.421], ["Ga", 1.0, 0.3333, 0.421], ["N", 0.0, 0.5, 0.4077], ["N", 0.1667, 0.8333, 0.4077], ["N", 0.0, 0.0, 0.4077], ["N", 0.1667, 0.3333, 0.4077], ["N", 0.3333, 0.6667, 0.4077], ["N", 0.3333, 0.1667, 0.4077], ["N", 0.5, 0.5, 0.4077], ["N", 0.6667, 0.8333, 0.4077], ["N", 0.5, 0.0, 0.4077], ["N", 0.6667, 0.3333, 0.4077], ["N", 0.8333, 0.6667, 0.4077], ["N", 0.8333, 0.1667, 0.4077], ["Ga", 0.0, 0.5, 0.3671], ["Ga", 0.1667, 0.8333, 0.3671], ["Ga", 0.0, 0.0, 0.3671], ["Ga", 0.1667, 0.3333, 0.3671], ["Ga", 0.3333, 0.6667, 0.3671], ["Ga", 0.3333, 0.1667, 0.3671], ["Ga", 0.5, 0.5, 0.3671], ["Ga", 0.6667, 0.8333, 0.3671], ["Ga", 0.5, 0.0, 0.3671], ["Ga", 0.6667, 0.3333, 0.3671], ["Ga", 0.8333, 0.6667, 0.3671], ["Ga", 0.8333, 0.1667, 0.3671], ["N", 0.1667, 0.6667, 0.3538], ["N", 0.3333, 1.0, 0.3538], ["N", 0.1667, 0.1667, 0.3538], ["N", 0.3333, 0.5, 0.3538], ["N", 0.5, 0.8333, 0.3538], ["N", 0.5, 0.3333, 0.3538], ["N", 0.6667, 0.6667, 0.3538], ["N", 0.8333, 1.0, 0.3538], ["N", 0.6667, 0.1667, 0.3538], ["N", 0.8333, 0.5, 0.3538], ["N", 0.0, 0.8333, 0.3538], ["N", 1.0, 0.3333, 0.3538], ["H", 0.3333, 1.0, 0.3326], ["H", 0.1667, 0.1667, 0.3326], ["H", 0.3333, 0.5, 0.3326], ["H", 0.5, 0.8333, 0.3326], ["H", 0.6667, 0.6667, 0.3326], ["H", 0.6667, 0.1667, 0.3326], ["H", 0.8333, 0.5, 0.3326], ["H", 0.0, 0.8333, 0.3326], ["H", 1.0, 0.3333, 0.3326], ["Ga", 0.9878, 0.4872, 0.999], ["Ga", 0.1672, 0.8417, 0.9989], ["Ga", 0.0061, 0.0047, 0.9969], ["Ga", 0.171, 0.3433, 0.999], ["Ga", 0.3269, 0.6711, 0.9969], ["Ga", 0.3384, 0.1747, 0.0005], ["Ga", 0.5039, 0.5049, 0.0022], ["Ga", 0.6683, 0.8369, 0.002], ["Ga", 0.5081, 0.0222, 0.9983], ["Ga", 0.6591, 0.3169, 0.9984], ["Ga", 0.8359, 0.6645, 0.9995], ["Ga", 0.8382, 0.1709, 0.001], ["N", 0.1562, 0.6637, 0.0114], ["N", 0.335, 0.0051, 0.0132], ["N", 0.1663, 0.1711, 0.0126], ["N", 0.3373, 0.5112, 0.0135], ["N", 0.4991, 0.8419, 0.01], ["N", 0.5054, 0.3381, 0.0144], ["N", 0.6715, 0.6719, 0.014], ["N", 0.8387, 0.0033, 0.0122], ["N", 0.6776, 0.1673, 0.0161], ["N", 0.8257, 0.4929, 0.0123], ["N", 0.9986, 0.836, 0.0126], ["N", 0.0046, 0.3335, 0.0139], ["Ga", 0.1649, 0.6659, 0.0528], ["Ga", 0.3337, 0.0007, 0.0536], ["Ga", 0.1662, 0.1671, 0.0532], ["Ga", 0.3334, 0.5016, 0.0537], ["Ga", 0.4989, 0.8346, 0.0527], ["Ga", 0.5012, 0.3336, 0.0542], ["Ga", 0.6676, 0.6668, 0.0543], ["Ga", 0.8354, 0.0012, 0.0536], ["Ga", 0.668, 0.1669, 0.0551], ["Ga", 0.8318, 0.4983, 0.0532], ["Ga", 0.9999, 0.8341, 0.0533], ["Ga", 0.0011, 0.3335, 0.0542], ["N", 0.0, 0.5, 0.0673], ["N", 0.1667, 0.8333, 0.0673], ["N", 0.0, 0.0, 0.0673], ["N", 0.1667, 0.3333, 0.0673], ["N", 0.3333, 0.6667, 0.0673], ["N", 0.3333, 0.1667, 0.0673], ["N", 0.5, 0.5, 0.0673], ["N", 0.6667, 0.8333, 0.0673], ["N", 0.5, 0.0, 0.0673], ["N", 0.6667, 0.3333, 0.0673], ["N", 0.8333, 0.6667, 0.0673], ["N", 0.8333, 0.1667, 0.0673], ["Ga", 0.0, 0.5, 0.1079], ["Ga", 0.1667, 0.8333, 0.1079], ["Ga", 0.0, 0.0, 0.1079], ["Ga", 0.1667, 0.3333, 0.1079], ["Ga", 0.3333, 0.6667, 0.1079], ["Ga", 0.3333, 0.1667, 0.1079], ["Ga", 0.5, 0.5, 0.1079], ["Ga", 0.6667, 0.8333, 0.1079], ["Ga", 0.5, 0.0, 0.1079], ["Ga", 0.6667, 0.3333, 0.1079], ["Ga", 0.8333, 0.6667, 0.1079], ["Ga", 0.8333, 0.1667, 0.1079], ["N", 0.1667, 0.6667, 0.1212], ["N", 0.3333, 1.0, 0.1212], ["N", 0.1667, 0.1667, 0.1212], ["N", 0.3333, 0.5, 0.1212], ["N", 0.5, 0.8333, 0.1212], ["N", 0.5, 0.3333, 0.1212], ["N", 0.6667, 0.6667, 0.1212], ["N", 0.8333, 1.0, 0.1212], ["N", 0.6667, 0.1667, 0.1212], ["N", 0.8333, 0.5, 0.1212], ["N", 0.0, 0.8333, 0.1212], ["N", 1.0, 0.3333, 0.1212], ["Ga", 0.1667, 0.6667, 0.1619], ["Ga", 0.3333, 1.0, 0.1619], ["Ga", 0.1667, 0.1667, 0.1619], ["Ga", 0.3333, 0.5, 0.1619], ["Ga", 0.5, 0.8333, 0.1619], ["Ga", 0.5, 0.3333, 0.1619], ["Ga", 0.6667, 0.6667, 0.1619], ["Ga", 0.8333, 1.0, 0.1619], ["Ga", 0.6667, 0.1667, 0.1619], ["Ga", 0.8333, 0.5, 0.1619], ["Ga", 0.0, 0.8333, 0.1619], ["Ga", 1.0, 0.3333, 0.1619], ["N", 0.0, 0.5, 0.1752], ["N", 0.1667, 0.8333, 0.1752], ["N", 0.0, 0.0, 0.1752], ["N", 0.1667, 0.3333, 0.1752], ["N", 0.3333, 0.6667, 0.1752], ["N", 0.3333, 0.1667, 0.1752], ["N", 0.5, 0.5, 0.1752], ["N", 0.6667, 0.8333, 0.1752], ["N", 0.5, 0.0, 0.1752], ["N", 0.6667, 0.3333, 0.1752], ["N", 0.8333, 0.6667, 0.1752], ["N", 0.8333, 0.1667, 0.1752], ["Ga", 0.0, 0.5, 0.2158], ["Ga", 0.1667, 0.8333, 0.2158], ["Ga", 0.0, 0.0, 0.2158], ["Ga", 0.1667, 0.3333, 0.2158], ["Ga", 0.3333, 0.6667, 0.2158], ["Ga", 0.3333, 0.1667, 0.2158], ["Ga", 0.5, 0.5, 0.2158], ["Ga", 0.6667, 0.8333, 0.2158], ["Ga", 0.5, 0.0, 0.2158], ["Ga", 0.6667, 0.3333, 0.2158], ["Ga", 0.8333, 0.6667, 0.2158], ["Ga", 0.8333, 0.1667, 0.2158], ["N", 0.1667, 0.6667, 0.2291], ["N", 0.3333, 1.0, 0.2291], ["N", 0.1667, 0.1667, 0.2291], ["N", 0.3333, 0.5, 0.2291], ["N", 0.5, 0.8333, 0.2291], ["N", 0.5, 0.3333, 0.2291], ["N", 0.6667, 0.6667, 0.2291], ["N", 0.8333, 1.0, 0.2291], ["N", 0.6667, 0.1667, 0.2291], ["N", 0.8333, 0.5, 0.2291], ["N", 0.0, 0.8333, 0.2291], ["N", 1.0, 0.3333, 0.2291], ["H", 0.3333, 1.0, 0.2503], ["H", 0.1667, 0.1667, 0.2503], ["H", 0.3333, 0.5, 0.2503], ["H", 0.5, 0.8333, 0.2503], ["H", 0.6667, 0.6667, 0.2503], ["H", 0.6667, 0.1667, 0.2503], ["H", 0.8333, 0.5, 0.2503], ["H", 0.0, 0.8333, 0.2503], ["H", 1.0, 0.3333, 0.2503], ["Si", 0.6639, 0.6548, 0.952], ["Si", 0.4986, 0.2273, 0.767], ["N", 0.425, 0.7711, 0.7506], ["O", 0.0096, 0.5251, 0.6194], ["O", 0.3501, 0.3773, 0.7183], ["O", 0.9032, 0.8255, 0.6106], ["Si", 0.9467, 0.6331, 0.6832], ["Si", 0.1016, 0.4767, 0.6958], ["O", 0.8944, 0.2538, 0.7597], ["O", 0.7051, 0.8272, 0.9622], ["O", 0.493, 0.4887, 0.7677], ["O", 0.0646, 0.7763, 0.6991], ["N", 0.464, 0.6154, 0.6126], ["O", 0.3125, 0.1356, 0.6179], ["Si", 0.3346, 0.2163, 0.9056], ["O", 0.892, 0.3708, 0.9673], ["Si", 0.3278, 0.9982, 0.6295], ["Si", 0.5674, 0.1693, 0.9359], ["N", 0.7315, 0.2664, 0.9198], ["O", 0.4768, 0.021, 0.9206], ["O", 0.4017, 0.5175, 0.6707], ["Si", 0.8401, 0.9817, 0.9447], ["Si", 0.1343, 0.743, 0.7706], ["O", 0.2299, 0.8171, 0.7366], ["N", 0.1734, 0.8707, 0.9599], ["O", 0.9591, 0.9713, 0.7077], ["N", 0.5132, 0.4804, 0.8274], ["O", 0.3407, 0.5698, 0.8534], ["O", 0.4851, 0.5054, 0.882], ["O", 0.6391, 0.3884, 0.8705], ["O", 0.0814, 0.0092, 0.6446], ["N", 0.2899, 0.3252, 0.9194], ["O", 0.6349, 0.9214, 0.7854], ["N", 0.2867, 0.236, 0.6691], ["Si", 0.2977, 0.0752, 0.8538], ["O", 0.6516, 0.0514, 0.7378], ["Si", 0.9044, 0.4153, 0.6422], ["O", 0.6195, 0.5574, 0.647], ["O", 0.7373, 0.6359, 0.7902], ["N", 0.3578, 0.2358, 0.8693], ["Si", 0.0149, 0.8488, 0.6349], ["O", 0.8722, 0.1502, 0.7075], ["Si", 0.0977, 0.9402, 0.9386], ["O", 0.2404, 0.627, 0.7034], ["Si", 0.0653, 0.3189, 0.7511], ["N", 0.7808, 0.9635, 0.9119], ["O", 0.6909, 0.8854, 0.6989], ["O", 0.3648, 0.0411, 0.6607], ["Si", 0.6726, 0.3647, 0.7108], ["O", 0.256, 0.5264, 0.906], ["O", 0.5036, 0.7479, 0.8921], ["N", 0.9981, 0.0018, 0.9552], ["O", 0.4374, 0.9659, 0.6159], ["N", 0.5517, 0.3055, 0.6831], ["Si", 0.769, 0.0837, 0.6432], ["O", 0.5834, 0.3113, 0.7387], ["O", 0.2451, 0.7924, 0.9119], ["Si", 0.5873, 0.4889, 0.7943], ["Si", 0.1407, 0.9405, 0.816], ["Si", 0.687, 0.3776, 0.9025], ["O", 0.8687, 0.8756, 0.7581], ["O", 0.6601, 0.6769, 0.9185], ["Si", 0.3424, 0.3666, 0.7533], ["N", 0.2126, 0.3977, 0.9612], ["N", 0.3192, 0.0865, 0.8183], ["Si", 0.3831, 0.9855, 0.804], ["Si", 0.1724, 0.9086, 0.7188], ["N", 0.2396, 0.4399, 0.7625], ["Si", 0.3831, 0.1646, 0.6822], ["Si", 0.8514, 0.0095, 0.6937], ["Si", 0.6657, 0.4588, 0.6643], ["O", 0.0314, 0.6108, 0.9403], ["N", 0.2074, 0.858, 0.7957], ["Si", 0.7994, 0.1932, 0.7318], ["O", 0.127, 0.9584, 0.8497], ["Si", 0.1944, 0.7421, 0.9442], ["O", 0.7557, 0.4241, 0.6413], ["Si", 0.3892, 0.581, 0.8855], ["Si", 0.3272, 0.9558, 0.9045], ["Si", 0.296, 0.3767, 0.687], ["Si", 0.8836, 0.7705, 0.78], ["Si", 0.5354, 0.838, 0.8126], ["O", 0.3029, 0.0535, 0.7074], ["N", 0.7716, 0.5314, 0.6935], ["O", 0.1659, 0.2665, 0.6198], ["N", 0.8521, 0.2482, 0.6297], ["Si", 0.4614, 0.6066, 0.8299], ["N", 0.0821, 0.1795, 0.7469], ["O", 0.7751, 0.303, 0.7135], ["N", 0.2373, 0.0434, 0.9143], ["N", 0.5088, 0.5207, 0.9618], ["Si", 0.353, 0.3734, 0.9536], ["O", 0.8295, 0.1224, 0.957], ["Si", 0.1759, 0.3878, 0.9268], ["O", 0.9813, 0.877, 0.8045], ["O", 0.3507, 0.227, 0.7624], ["Si", 0.3377, 0.7634, 0.7216], ["N", 0.4641, 0.9274, 0.823], ["O", 0.9424, 0.7154, 0.6545], ["O", 0.1662, 0.8637, 0.6206], ["O", 0.1653, 0.6166, 0.7717], ["O", 0.8034, 0.535, 0.9098], ["O", 0.149, 0.3735, 0.6813], ["O", 0.4375, 0.8706, 0.6977], ["O", 0.5161, 0.2777, 0.917], ["Si", 0.9082, 0.6483, 0.9331], ["O", 0.0078, 0.3182, 0.9209], ["Si", 0.505, 0.6162, 0.6468], ["O", 0.6345, 0.0365, 0.6636], ["Si", 0.8701, 0.2783, 0.9401], ["N", 0.5625, 0.1685, 0.9698], ["O", 0.2993, 0.705, 0.96], ["O", 0.0467, 0.4108, 0.7256], ["O", 0.3598, 0.9933, 0.8719], ["N", 0.4733, 0.0595, 0.7722], ["Si", 0.5003, 0.3995, 0.8603], ["Si", 0.6527, 0.8087, 0.9067], ["Si", 0.3163, 0.6161, 0.7727], ["O", 0.1142, 0.9552, 0.744], ["O", 0.9851, 0.8049, 0.9191], ["O", 0.8689, 0.038, 0.6601], ["N", 0.4147, 0.6605, 0.801], ["O", 0.5974, 0.767, 0.8348], ["N", 0.9936, 0.5064, 0.6739], ["N", 0.8058, 0.6419, 0.9602], ["Si", 0.2017, 0.1717, 0.6389], ["O", 0.5406, 0.7711, 0.6567], ["O", 0.7168, 0.9941, 0.6135], ["Si", 0.5483, 0.9542, 0.7624], ["Si", 0.0019, 0.01, 0.7417], ["Si", 0.5706, 0.8877, 0.6802], ["O", 0.342, 0.2317, 0.9648], ["O", 0.9727, 0.6993, 0.7658], ["O", 0.592, 0.3435, 0.791]]}, "structure_after_r2scan": {"lattice_angstrom": [[9.567, 5.524, 0.0], [-9.567, 5.524, 0.0], [0.0, 0.0, 48.134]], "sites_fractional": [["Ga", 0.0053, 0.4995, 0.5835], ["Ga", 0.1715, 0.8289, 0.5793], ["Ga", 0.994, 0.9858, 0.5775], ["Ga", 0.1613, 0.3205, 0.5836], ["Ga", 0.3505, 0.655, 0.5861], ["Ga", 0.3319, 0.1656, 0.5792], ["Ga", 0.4943, 0.5126, 0.585], ["Ga", 0.6714, 0.8459, 0.5858], ["Ga", 0.4987, 0.9947, 0.5814], ["Ga", 0.6691, 0.337, 0.5802], ["Ga", 0.8368, 0.6771, 0.5812], ["Ga", 0.8305, 0.1685, 0.5905], ["N", 0.1787, 0.6641, 0.5716], ["N", 0.3341, 0.0006, 0.5676], ["N", 0.1625, 0.1571, 0.5683], ["N", 0.3213, 0.4839, 0.5677], ["N", 0.5016, 0.8303, 0.5698], ["N", 0.5011, 0.3406, 0.5723], ["N", 0.6684, 0.6735, 0.5705], ["N", 0.839, 0.0051, 0.5693], ["N", 0.667, 0.1678, 0.5714], ["N", 0.8357, 0.5052, 0.5706], ["N", 0.0088, 0.8286, 0.5658], ["N", 0.9968, 0.3278, 0.5716], ["Ga", 0.1694, 0.6652, 0.5297], ["Ga", 0.3335, 0.9997, 0.5276], ["Ga", 0.1658, 0.1668, 0.528], ["Ga", 0.331, 0.4981, 0.5286], ["Ga", 0.5, 0.8315, 0.5294], ["Ga", 0.5003, 0.3361, 0.5291], ["Ga", 0.6662, 0.6684, 0.5296], ["Ga", 0.8324, 0.001, 0.5292], ["Ga", 0.668, 0.1659, 0.5295], ["Ga", 0.8348, 0.5018, 0.5289], ["Ga", 0.0011, 0.8328, 0.5265], ["Ga", 0.9992, 0.331, 0.5304], ["N", 0.0, 0.5, 0.5157], ["N", 0.1667, 0.8333, 0.5157], ["N", 0.0, 0.0, 0.5157], ["N", 0.1667, 0.3333, 0.5157], ["N", 0.3333, 0.6667, 0.5157], ["N", 0.3333, 0.1667, 0.5157], ["N", 0.5, 0.5, 0.5157], ["N", 0.6667, 0.8333, 0.5157], ["N", 0.5, 0.0, 0.5157], ["N", 0.6667, 0.3333, 0.5157], ["N", 0.8333, 0.6667, 0.5157], ["N", 0.8333, 0.1667, 0.5157], ["Ga", 0.0, 0.5, 0.475], ["Ga", 0.1667, 0.8333, 0.475], ["Ga", 0.0, 0.0, 0.475], ["Ga", 0.1667, 0.3333, 0.475], ["Ga", 0.3333, 0.6667, 0.475], ["Ga", 0.3333, 0.1667, 0.475], ["Ga", 0.5, 0.5, 0.475], ["Ga", 0.6667, 0.8333, 0.475], ["Ga", 0.5, 0.0, 0.475], ["Ga", 0.6667, 0.3333, 0.475], ["Ga", 0.8333, 0.6667, 0.475], ["Ga", 0.8333, 0.1667, 0.475], ["N", 0.1667, 0.6667, 0.4617], ["N", 0.3333, 1.0, 0.4617], ["N", 0.1667, 0.1667, 0.4617], ["N", 0.3333, 0.5, 0.4617], ["N", 0.5, 0.8333, 0.4617], ["N", 0.5, 0.3333, 0.4617], ["N", 0.6667, 0.6667, 0.4617], ["N", 0.8333, 1.0, 0.4617], ["N", 0.6667, 0.1667, 0.4617], ["N", 0.8333, 0.5, 0.4617], ["N", 0.0, 0.8333, 0.4617], ["N", 1.0, 0.3333, 0.4617], ["Ga", 0.1667, 0.6667, 0.421], ["Ga", 0.3333, 1.0, 0.421], ["Ga", 0.1667, 0.1667, 0.421], ["Ga", 0.3333, 0.5, 0.421], ["Ga", 0.5, 0.8333, 0.421], ["Ga", 0.5, 0.3333, 0.421], ["Ga", 0.6667, 0.6667, 0.421], ["Ga", 0.8333, 1.0, 0.421], ["Ga", 0.6667, 0.1667, 0.421], ["Ga", 0.8333, 0.5, 0.421], ["Ga", 0.0, 0.8333, 0.421], ["Ga", 1.0, 0.3333, 0.421], ["N", 0.0, 0.5, 0.4077], ["N", 0.1667, 0.8333, 0.4077], ["N", 0.0, 0.0, 0.4077], ["N", 0.1667, 0.3333, 0.4077], ["N", 0.3333, 0.6667, 0.4077], ["N", 0.3333, 0.1667, 0.4077], ["N", 0.5, 0.5, 0.4077], ["N", 0.6667, 0.8333, 0.4077], ["N", 0.5, 0.0, 0.4077], ["N", 0.6667, 0.3333, 0.4077], ["N", 0.8333, 0.6667, 0.4077], ["N", 0.8333, 0.1667, 0.4077], ["Ga", 0.0, 0.5, 0.3671], ["Ga", 0.1667, 0.8333, 0.3671], ["Ga", 0.0, 0.0, 0.3671], ["Ga", 0.1667, 0.3333, 0.3671], ["Ga", 0.3333, 0.6667, 0.3671], ["Ga", 0.3333, 0.1667, 0.3671], ["Ga", 0.5, 0.5, 0.3671], ["Ga", 0.6667, 0.8333, 0.3671], ["Ga", 0.5, 0.0, 0.3671], ["Ga", 0.6667, 0.3333, 0.3671], ["Ga", 0.8333, 0.6667, 0.3671], ["Ga", 0.8333, 0.1667, 0.3671], ["N", 0.1667, 0.6667, 0.3538], ["N", 0.3333, 1.0, 0.3538], ["N", 0.1667, 0.1667, 0.3538], ["N", 0.3333, 0.5, 0.3538], ["N", 0.5, 0.8333, 0.3538], ["N", 0.5, 0.3333, 0.3538], ["N", 0.6667, 0.6667, 0.3538], ["N", 0.8333, 1.0, 0.3538], ["N", 0.6667, 0.1667, 0.3538], ["N", 0.8333, 0.5, 0.3538], ["N", 0.0, 0.8333, 0.3538], ["N", 1.0, 0.3333, 0.3538], ["H", 0.3333, 1.0, 0.3326], ["H", 0.1667, 0.1667, 0.3326], ["H", 0.3333, 0.5, 0.3326], ["H", 0.5, 0.8333, 0.3326], ["H", 0.6667, 0.6667, 0.3326], ["H", 0.6667, 0.1667, 0.3326], ["H", 0.8333, 0.5, 0.3326], ["H", 0.0, 0.8333, 0.3326], ["H", 1.0, 0.3333, 0.3326], ["Ga", 0.9847, 0.486, 0.9991], ["Ga", 0.1636, 0.8401, 0.9995], ["Ga", 0.0018, 0.0032, 0.9974], ["Ga", 0.1677, 0.3418, 0.9998], ["Ga", 0.3233, 0.6689, 0.9972], ["Ga", 0.3361, 0.174, 0.0011], ["Ga", 0.5011, 0.5039, 0.0026], ["Ga", 0.6654, 0.8361, 0.0024], ["Ga", 0.5046, 0.0207, 0.9986], ["Ga", 0.6566, 0.3158, 0.9985], ["Ga", 0.8319, 0.6636, 0.9999], ["Ga", 0.835, 0.1713, 0.0007], ["N", 0.1535, 0.6627, 0.0118], ["N", 0.332, 0.004, 0.0136], ["N", 0.1632, 0.1695, 0.013], ["N", 0.3348, 0.5099, 0.0139], ["N", 0.4961, 0.8402, 0.0102], ["N", 0.5039, 0.3378, 0.0146], ["N", 0.6686, 0.6713, 0.0143], ["N", 0.8354, 0.003, 0.0124], ["N", 0.6747, 0.1664, 0.0162], ["N", 0.8238, 0.4927, 0.0125], ["N", 0.9953, 0.8351, 0.013], ["N", 0.0016, 0.3327, 0.0143], ["Ga", 0.1643, 0.6656, 0.0528], ["Ga", 0.3333, 0.0006, 0.0538], ["Ga", 0.1656, 0.1668, 0.0533], ["Ga", 0.3331, 0.5016, 0.0539], ["Ga", 0.4982, 0.8345, 0.0526], ["Ga", 0.5012, 0.3337, 0.0543], ["Ga", 0.6673, 0.6668, 0.0544], ["Ga", 0.835, 0.0014, 0.0535], ["Ga", 0.6678, 0.1669, 0.0551], ["Ga", 0.8316, 0.4982, 0.0532], ["Ga", 0.9994, 0.834, 0.0534], ["Ga", 0.0005, 0.3333, 0.0543], ["N", 0.0, 0.5, 0.0673], ["N", 0.1667, 0.8333, 0.0673], ["N", 0.0, 0.0, 0.0673], ["N", 0.1667, 0.3333, 0.0673], ["N", 0.3333, 0.6667, 0.0673], ["N", 0.3333, 0.1667, 0.0673], ["N", 0.5, 0.5, 0.0673], ["N", 0.6667, 0.8333, 0.0673], ["N", 0.5, 0.0, 0.0673], ["N", 0.6667, 0.3333, 0.0673], ["N", 0.8333, 0.6667, 0.0673], ["N", 0.8333, 0.1667, 0.0673], ["Ga", 0.0, 0.5, 0.1079], ["Ga", 0.1667, 0.8333, 0.1079], ["Ga", 0.0, 0.0, 0.1079], ["Ga", 0.1667, 0.3333, 0.1079], ["Ga", 0.3333, 0.6667, 0.1079], ["Ga", 0.3333, 0.1667, 0.1079], ["Ga", 0.5, 0.5, 0.1079], ["Ga", 0.6667, 0.8333, 0.1079], ["Ga", 0.5, 0.0, 0.1079], ["Ga", 0.6667, 0.3333, 0.1079], ["Ga", 0.8333, 0.6667, 0.1079], ["Ga", 0.8333, 0.1667, 0.1079], ["N", 0.1667, 0.6667, 0.1212], ["N", 0.3333, 1.0, 0.1212], ["N", 0.1667, 0.1667, 0.1212], ["N", 0.3333, 0.5, 0.1212], ["N", 0.5, 0.8333, 0.1212], ["N", 0.5, 0.3333, 0.1212], ["N", 0.6667, 0.6667, 0.1212], ["N", 0.8333, 1.0, 0.1212], ["N", 0.6667, 0.1667, 0.1212], ["N", 0.8333, 0.5, 0.1212], ["N", 0.0, 0.8333, 0.1212], ["N", 1.0, 0.3333, 0.1212], ["Ga", 0.1667, 0.6667, 0.1619], ["Ga", 0.3333, 1.0, 0.1619], ["Ga", 0.1667, 0.1667, 0.1619], ["Ga", 0.3333, 0.5, 0.1619], ["Ga", 0.5, 0.8333, 0.1619], ["Ga", 0.5, 0.3333, 0.1619], ["Ga", 0.6667, 0.6667, 0.1619], ["Ga", 0.8333, 1.0, 0.1619], ["Ga", 0.6667, 0.1667, 0.1619], ["Ga", 0.8333, 0.5, 0.1619], ["Ga", 0.0, 0.8333, 0.1619], ["Ga", 1.0, 0.3333, 0.1619], ["N", 0.0, 0.5, 0.1752], ["N", 0.1667, 0.8333, 0.1752], ["N", 0.0, 0.0, 0.1752], ["N", 0.1667, 0.3333, 0.1752], ["N", 0.3333, 0.6667, 0.1752], ["N", 0.3333, 0.1667, 0.1752], ["N", 0.5, 0.5, 0.1752], ["N", 0.6667, 0.8333, 0.1752], ["N", 0.5, 0.0, 0.1752], ["N", 0.6667, 0.3333, 0.1752], ["N", 0.8333, 0.6667, 0.1752], ["N", 0.8333, 0.1667, 0.1752], ["Ga", 0.0, 0.5, 0.2158], ["Ga", 0.1667, 0.8333, 0.2158], ["Ga", 0.0, 0.0, 0.2158], ["Ga", 0.1667, 0.3333, 0.2158], ["Ga", 0.3333, 0.6667, 0.2158], ["Ga", 0.3333, 0.1667, 0.2158], ["Ga", 0.5, 0.5, 0.2158], ["Ga", 0.6667, 0.8333, 0.2158], ["Ga", 0.5, 0.0, 0.2158], ["Ga", 0.6667, 0.3333, 0.2158], ["Ga", 0.8333, 0.6667, 0.2158], ["Ga", 0.8333, 0.1667, 0.2158], ["N", 0.1667, 0.6667, 0.2291], ["N", 0.3333, 1.0, 0.2291], ["N", 0.1667, 0.1667, 0.2291], ["N", 0.3333, 0.5, 0.2291], ["N", 0.5, 0.8333, 0.2291], ["N", 0.5, 0.3333, 0.2291], ["N", 0.6667, 0.6667, 0.2291], ["N", 0.8333, 1.0, 0.2291], ["N", 0.6667, 0.1667, 0.2291], ["N", 0.8333, 0.5, 0.2291], ["N", 0.0, 0.8333, 0.2291], ["N", 1.0, 0.3333, 0.2291], ["H", 0.3333, 1.0, 0.2503], ["H", 0.1667, 0.1667, 0.2503], ["H", 0.3333, 0.5, 0.2503], ["H", 0.5, 0.8333, 0.2503], ["H", 0.6667, 0.6667, 0.2503], ["H", 0.6667, 0.1667, 0.2503], ["H", 0.8333, 0.5, 0.2503], ["H", 0.0, 0.8333, 0.2503], ["H", 1.0, 0.3333, 0.2503], ["Si", 0.6569, 0.6529, 0.9519], ["Si", 0.4804, 0.2174, 0.7679], ["N", 0.4065, 0.7612, 0.7522], ["O", 0.9972, 0.5155, 0.6204], ["O", 0.327, 0.3624, 0.7194], ["O", 0.8889, 0.8076, 0.6115], ["Si", 0.9288, 0.6208, 0.6844], ["Si", 0.0853, 0.4668, 0.6969], ["O", 0.8787, 0.2406, 0.7612], ["O", 0.6993, 0.8242, 0.9627], ["O", 0.4588, 0.4661, 0.7691], ["O", 0.0399, 0.7607, 0.702], ["N", 0.4517, 0.6047, 0.6139], ["O", 0.3031, 0.1288, 0.6188], ["Si", 0.3229, 0.2124, 0.9061], ["O", 0.8802, 0.3601, 0.9685], ["Si", 0.317, 0.9902, 0.6301], ["Si", 0.5562, 0.1652, 0.9364], ["N", 0.7201, 0.2613, 0.9204], ["O", 0.4639, 0.016, 0.9216], ["O", 0.3829, 0.5027, 0.6716], ["Si", 0.8325, 0.9771, 0.9447], ["Si", 0.114, 0.7335, 0.772], ["O", 0.2132, 0.8069, 0.7378], ["N", 0.1658, 0.8681, 0.9607], ["O", 0.9518, 0.969, 0.7097], ["N", 0.4969, 0.4738, 0.8282], ["O", 0.3237, 0.561, 0.8547], ["O", 0.4724, 0.4999, 0.8832], ["O", 0.6261, 0.3849, 0.8712], ["O", 0.0668, 0.9986, 0.6439], ["N", 0.278, 0.3198, 0.9206], ["O", 0.6153, 0.9129, 0.7873], ["N", 0.2671, 0.2214, 0.6702], ["Si", 0.2809, 0.0696, 0.8547], ["O", 0.6349, 0.0392, 0.7394], ["Si", 0.8914, 0.4054, 0.6431], ["O", 0.6015, 0.5409, 0.6481], ["O", 0.7127, 0.6289, 0.7895], ["N", 0.3446, 0.231, 0.8702], ["Si", 0.0032, 0.8371, 0.6352], ["O", 0.8597, 0.1391, 0.7102], ["Si", 0.0889, 0.936, 0.9391], ["O", 0.2232, 0.6176, 0.7046], ["Si", 0.0484, 0.3137, 0.7522], ["N", 0.7726, 0.9598, 0.9122], ["O", 0.6803, 0.8758, 0.7004], ["O", 0.3441, 0.0248, 0.6617], ["Si", 0.6539, 0.351, 0.7117], ["O", 0.2473, 0.5246, 0.9076], ["O", 0.4922, 0.7427, 0.8934], ["N", 0.9895, 0.9966, 0.9561], ["O", 0.4314, 0.9643, 0.6168], ["N", 0.5338, 0.2902, 0.684], ["Si", 0.7584, 0.0721, 0.6441], ["O", 0.5654, 0.3026, 0.7396], ["O", 0.2339, 0.7883, 0.9124], ["Si", 0.563, 0.4776, 0.7942], ["Si", 0.12, 0.9292, 0.818], ["Si", 0.676, 0.3724, 0.9027], ["O", 0.8612, 0.8811, 0.7605], ["O", 0.6542, 0.6758, 0.9185], ["Si", 0.3021, 0.3373, 0.7546], ["N", 0.2053, 0.3972, 0.9622], ["N", 0.2983, 0.076, 0.8194], ["Si", 0.3619, 0.976, 0.8047], ["Si", 0.154, 0.8964, 0.7202], ["N", 0.2167, 0.4302, 0.7646], ["Si", 0.3645, 0.1503, 0.683], ["Si", 0.8399, 0.0012, 0.6954], ["Si", 0.6485, 0.4428, 0.6651], ["O", 0.0224, 0.6072, 0.9423], ["N", 0.1861, 0.8468, 0.7975], ["Si", 0.7812, 0.1805, 0.7335], ["O", 0.1092, 0.9526, 0.8517], ["Si", 0.1864, 0.7396, 0.9448], ["O", 0.7411, 0.4115, 0.6419], ["Si", 0.3773, 0.5764, 0.8864], ["Si", 0.3159, 0.9517, 0.905], ["Si", 0.2765, 0.3626, 0.6881], ["Si", 0.8635, 0.7633, 0.7812], ["Si", 0.5132, 0.8272, 0.8139], ["O", 0.2845, 0.0401, 0.7083], ["N", 0.7534, 0.5169, 0.6943], ["O", 0.1551, 0.2593, 0.6203], ["N", 0.8409, 0.2378, 0.6309], ["Si", 0.4429, 0.5974, 0.8309], ["N", 0.0843, 0.1825, 0.7494], ["O", 0.7558, 0.2888, 0.7152], ["N", 0.2281, 0.0402, 0.9155], ["N", 0.5016, 0.5217, 0.9625], ["Si", 0.346, 0.3735, 0.954], ["O", 0.8197, 0.1158, 0.9574], ["Si", 0.166, 0.3848, 0.9278], ["O", 0.9585, 0.861, 0.8071], ["O", 0.3293, 0.2078, 0.7636], ["Si", 0.3222, 0.7535, 0.7227], ["N", 0.4422, 0.9177, 0.8244], ["O", 0.9341, 0.7085, 0.6559], ["O", 0.1565, 0.8545, 0.621], ["O", 0.1459, 0.6083, 0.7735], ["O", 0.7932, 0.5284, 0.9109], ["O", 0.1296, 0.3606, 0.6829], ["O", 0.4264, 0.8597, 0.699], ["O", 0.5057, 0.2745, 0.9179], ["Si", 0.8989, 0.643, 0.9338], ["O", 0.9981, 0.314, 0.9221], ["Si", 0.4888, 0.6014, 0.6481], ["O", 0.6231, 0.0233, 0.6645], ["Si", 0.8579, 0.271, 0.9405], ["N", 0.5559, 0.166, 0.9704], ["O", 0.2927, 0.705, 0.9608], ["O", 0.0273, 0.4041, 0.7269], ["O", 0.3464, 0.9895, 0.8725], ["N", 0.4572, 0.0502, 0.7738], ["Si", 0.4865, 0.3947, 0.8609], ["Si", 0.6457, 0.8058, 0.9059], ["Si", 0.2966, 0.6059, 0.7738], ["O", 0.103, 0.9484, 0.7458], ["O", 0.9767, 0.7996, 0.92], ["O", 0.8599, 0.0318, 0.662], ["N", 0.3933, 0.6518, 0.8025], ["O", 0.5762, 0.7593, 0.8364], ["N", 0.9763, 0.4946, 0.6751], ["N", 0.7969, 0.6377, 0.9609], ["Si", 0.1884, 0.1619, 0.6393], ["O", 0.5274, 0.7557, 0.6587], ["O", 0.7101, 0.9826, 0.6146], ["Si", 0.5288, 0.9432, 0.7638], ["Si", 0.9963, 0.0094, 0.7436], ["Si", 0.5585, 0.8753, 0.6814], ["O", 0.3377, 0.2345, 0.9659], ["O", 0.9526, 0.6913, 0.7672], ["O", 0.5732, 0.3344, 0.7919]]}, "definitions": "The barrier for holes is the channel's valence edge less the insulator's, and that for electrons is the insulator's conduction edge less the channel's. By our own rule, the glass's valence edge passes over one filled level for every 20 anions, which in oxides usually puts it 0.2 to 0.7 eV under the highest, and with nitrogen can put it further. Its conduction edge passes over up to as many empty levels that are spread over fewer than ten atoms.", "run_times": ["r²SCAN and HSE06 on the channel's crystal (4 atoms): 11 s on 16 vCPUs (Intel Xeon).", "melt, quench and vibrations of the glass with PET-MAD, 6 runs (118 atoms): 2,823 to 2,901 s each on 4 vCPUs (AMD EPYC).", "r²SCAN relaxation of the glass in the DFT code, 6 runs (118 atoms): 81 to 374 s each on 16 vCPUs (AMD EPYC, Intel Xeon).", "levels of the glass in the DFT code, once with HSE06 and twice with dielectric-dependent PBE0, 6 runs (118 atoms): 159 to 203 s each on 16 vCPUs (AMD EPYC).", "melt and quench of the insulator on the channel with PET-MAD, 10 runs (302 atoms): 615 to 4,286 s each on 16 vCPUs (AMD EPYC, Intel Xeon).", "r²SCAN relaxation of the stack in the DFT code, 10 runs (392 atoms): 285 to 813 s each on 16 vCPUs (AMD EPYC, Intel Xeon)."]}